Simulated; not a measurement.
{"formula": "Hf3Ni2Pd2P4", "space_group": "Pm", "property": "Bader charges", "method": {"name": "r²SCAN, with Bader's analysis of the density", "program": "our DFT code", "known_error": "In our tests on over 100 crystals, our DFT code's and VASP's mean charges of an element differed by 0.01 e in the median, and by about 0.3 e at most, in perchlorates, where our DFT code's match a calculation with all the electrons."}, "notes": ["Sites are numbered by element in the order of the structure's list, and are given only where an element's atoms differ by 0.05 e or more.", "A Bader charge is not an oxidation state: in a salt it's usually smaller, and in an alloy it also counts how the atoms share the space.", "Our own script averages the atoms' charges, and gives any maximum of the density on a bond between two like atoms of a non-metal or metalloid to those atoms.", "Electrons between the atoms, as in an electride, count as an atom's unless the density has a maximum there.", "The values leave out spin–orbit coupling."], "values": {"mean_charges_e": {"Hf": 1.77, "Ni": -0.14, "Pd": -0.41, "P": -1.06}, "charges_of_unlike_sites_e": {"Hf1": 1.78, "Hf2": 1.74, "Hf3": 1.81, "Pd1": -0.34, "Pd2": -0.48, "P1": -0.94, "P2": -0.93, "P3": -1.08, "P4": -1.27}, "mean_basin_volumes_Å3": {"Hf": 12.8, "Ni": 11.8, "Pd": 17.2, "P": 18.5}}, "structure": {"cell": {"a": 6.396, "b": 3.731, "c": 7.146, "beta": 91.21}, "sites": [["Hf", "1a", 0, 0, 0], ["Hf", "1a", 0.4935, 0, 0.8499], ["Hf", "1b", 0.5526, 0.5, 0.4721], ["Ni", "1a", 0.3915, 0, 0.2189], ["Ni", "1b", 0.6514, 0.5, 0.1053], ["Pd", "1a", 0.8809, 0, 0.5921], ["Pd", "1b", 0.1783, 0.5, 0.7225], ["P", "1a", 0.274, 0, 0.5192], ["P", "1a", 0.7602, 0, 0.2723], ["P", "1b", 0.2865, 0.5, 0.0628], ["P", "1b", 0.7787, 0.5, 0.8045]], "relaxed_in": "r²SCAN", "starting_structure": "a calculated one from the Open Quantum Materials Database"}, "ground_state": {"method": "r²SCAN", "program": "our DFT code", "energy_above_hull_meV_per_atom": 34, "magnetic_order": "none"}, "run_times": {"this_property": ["Our DFT code, r²SCAN single point with Bader charges (11 atoms, 512 k-points): 34 s on 16 vCPUs (AMD EPYC)."]}}